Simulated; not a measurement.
{"formula": "CuHgPu2O8", "space_group": "Pm", "property": "band gap", "method": {"name": "HSE06, without phonons or spin–orbit coupling", "program": "dft", "known_error": "We have no test on such magnets, and in our tests on four magnetic dioxides of actinides HSE06 missed the measured gap by 0.3 eV on average."}, "notes": ["Whether the gap is direct is judged in the zone of the magnetic cell, which is twice as large as the crystal's primitive cell and folds its bands.", "Spin–orbit coupling, which is left out, splits a partly filled f shell, and may change this gap markedly.", "The remaining notes are on the crystal's structure and ground state.", "r²SCAN binds monovalent Cu in oxides too weakly against divalent Cu and the metal, by about 0.1 eV for each Cu atom in our test against measurement. So it makes Cu₂O unstable against CuO and Cu, though the real one is stable.", "A partly filled 5f shell has several states in r²SCAN, and a calculation can end in one that is up to 0.1 eV per atom above the lowest, with another gap and another ranking of the magnetic orders. An order of the 5f electrons can distort a crystal far more here than it really does: in our tests it strained a cubic one by 3.5%.", "r²SCAN puts the filled 5f levels of plutonium too high and the empty ones too low, so the real gap may be much wider than r²SCAN's, as it was by 1.5 to 2 eV in our tests of three dioxides.", "r²SCAN can choose the wrong magnetic order, or give one to a crystal that really has none."], "caution": "The crystal's structure or ground state is in some doubt; see the notes after the results.", "structure": {"cell": {"a": 4.693, "b": 7.255, "c": 4.754, "beta": 93.37}, "sites": [["Cu", "1a", 0, 0, 0], ["Hg", "1b", 0.0068, 0.5, 0.9921], ["Pu", "2c", 0.506, 0.2393, 0.4918], ["O", "1a", 0.3103, 0, 0.2677], ["O", "1a", 0.7033, 0, 0.716], ["O", "1b", 0.3331, 0.5, 0.2867], ["O", "1b", 0.6821, 0.5, 0.696], ["O", "2c", 0.2285, 0.2267, 0.7474], ["O", "2c", 0.7852, 0.2259, 0.2356]], "relaxed_in": "r²SCAN", "starting_structure": "a calculated one from the Alexandria database"}, "values": {"band_gap_eV": 2.41, "gap_type": "direct", "least_direct_gap_eV": 2.41, "band_gap_with_spin_orbit_eV": null}, "ground_state": {"method": "r²SCAN", "program": "dft", "energy_above_hull_meV_per_atom": 81, "band_gap_eV": 0.71, "band_gap_with_spin_orbit_eV": 0.64, "magnetic_order": "antiferromagnetic"}, "notes_on_the_results": {"notes": ["HSE06 with spin–orbit coupling isn't set up here for magnets. The change that the coupling makes in r²SCAN would leave a gap of 2.34 eV, but what it does to this partly filled shell there needn't hold in HSE06.", "The remaining notes are on the crystal's structure and ground state.", "The crystal's relaxation began in space group Cmmm with 12 atoms in the primitive cell, and didn't keep that symmetry.", "The ground state's moments on plutonium are the spins alone, without the orbital moments that spin–orbit coupling brings. The real moments on plutonium, and their order, may be quite different, or they may vanish."]}, "run_times": {"this_property": ["HSE06 single point with band energies, 2 runs (24 atoms, 30 k-points, bands at 9 k-points, spin-polarised): 16 to 18 min each on 16 vCPUs (Intel Xeon).", "PBEsol+U single point, 2 runs (24 atoms, 12 k-points, spin-polarised): 43 s to 5.1 min each on 4 vCPUs (Intel Xeon).", "PBEsol+U search for the lowest filling of the orbitals (24 atoms, 12 k-points, spin-polarised, light settings): 12 min on 4 vCPUs (Intel Xeon).", "Together these used 10 vCPU-hours."]}}